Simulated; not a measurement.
{"property": "capture of carriers at a defect's level", "host": "orthorhombic Si₂N₂O", "formula": "Si2N2O", "space_group": "Cmc2_1", "defect": "Ti on a site of Si", "symbol": "Ti_Si", "level": "(0/-1)", "series": ["Capture at the levels of Ti_Si in orthorhombic Si₂N₂O", "Capture at the (0/-1) level of Ti_Si in orthorhombic Si₂N₂O, alone and with a neighbouring defect", "Capture at the (0/-1) level of defects on a site of Si in orthorhombic Si₂N₂O", "Capture at the (0/-1) level of Ti on a cation's site, in several hosts"], "method": "Every value is calculated by DFT, and not measured, in our plane-wave PAW DFT code. Each is under its method's name: the screened hybrid HSE06; DD-r²SCAN, which is r²SCAN with a share of 1/ε∞ = 0.311 of unscreened exact exchange; the middle-range hybrid HISS; or plain r²SCAN, whose gap is too narrow. The cell has 160 sites, on r²SCAN's lattice, with one mean-value k-point and smooth cutoffs centred on 510 eV (HSE06 and HISS) and 540 eV (DD-r²SCAN and r²SCAN). Each charge's start came from a search of many sites, shapes and spins in r²SCAN and HSE06. HSE06 relaxed those starts. To find two states that a downhill path joins, one charge's structure is then given the other charge and relaxed. Each method relaxed both states at those spins, and followed each along the line through the minima, with closed shells kept unpolarised. Lower electronic states were searched for at both minima's structures, and not at the other points. The points take a looser SCF tolerance than the default, which moved a test's energy by under 0.2 meV. Where the carrier leaves its orbital on the defect, the difference of the two curves is extended as a straight line. Levels have Kumagai and Oba's correction (Phys. Rev. B 89, 195205), and count from that method's own band edges. The ions beyond the cell are added, as a second vibration that a point charge displaces, to the relaxation energies, Huang–Rhys factors, light, barriers and cross-sections. Cross-sections follow Alkauskas, Yan and Van de Walle (Phys. Rev. B 90, 075202), on each method's anharmonic curves. All take HSE06's electron–phonon coupling with the bands within 26 meV of the edge, uncorrected for the cell's charge, and a point charge's Sommerfeld factor at HSE06's harmonic mean mass. That analysis is by our own code. There is no spin–orbit coupling, dispersion term, vibrational entropy or narrowing of the gap by vibrations.", "lab_check": {"result": "This kind missed most of the marks that were set before it was compared with measurements. Only its levels passed. The figures are HSE06's, mostly for Si, Ge and GaN, and no gate oxide or silicon nitride was checked.", "levels": "Passed in HSE06 and DD-r²SCAN, and missed in the other two. 55 of 57 were found, and missed by 0.13 eV on average (10% of the gap), and by up to 0.67. DD-r²SCAN's missed by 0.13, HISS's by 0.18 and r²SCAN's by 0.28. Differences within a host missed by 0.14 eV, which is 90% of their mean size, though those over 0.2 eV had the right sign in 93% of pairs. The only three in oxides (Ga₂O₃ and ZnO) were all about 0.4 eV too shallow (34 to 71% of their depth). HSE06's gaps of GaN and AlN are 8% too narrow, and the other hybrids' 5 to 16% too wide. Oxides' gaps may be further off.", "relaxation_energies": "Missed. 20 were too large by 0.17 eV on average (53% of the measured mean), as an offset and not a factor, and the other hybrids' were larger still. In GaN about 0.07 eV of that comes from how the measured ones are defined. Changes within a host were good to 28%, and those over 0.1 eV had the right sign in 96% of pairs. Ten phonon energies were 37% too low, largely as they leave out the ions beyond the cell.", "light": "Missed. All 16 energies were too low, by 0.45 eV on average (17%; DD-r²SCAN's missed by 12% and HISS's by 11%) and by up to 1.3 in ZnO, though changes over 0.2 eV within a host all had the right sign. Ten widths in GaN were within 11% on average, but their order was unreliable.", "cross_sections": "Missed badly. 30 of 44 got a value. The 16 that release under three times their relaxation energy were off by a median factor of 10, and by up to 10⁵. The other 14 were off by a median factor of about 6,000, and by up to 10¹⁰ or more, nearly all too low, as were all 7 at attractive centres.", "barriers": "Missed. The cross-sections' own had a value for only 11, which missed by 0.02 eV on average, or as much as their size. Of the 16 classical barriers on the curves, 8 were under 0.1 eV, and the rest were 0.12 to 2.3 eV. So a high barrier or a small cross-section here doesn't show that the real capture is slow."}, "known_error": "A random sample, of 69 levels of 25 defects, was repeated in HSE06 in a cell about twice as large, at one k-point. In gaps over 2 eV the levels moved by 0.3% of the gap on average, the relaxation energies by 1.5% of their mean and the barriers by 5% of theirs. In narrower gaps those were 1.3%, 7% and 27%, the last mostly in a few cases. Cross-sections typically moved under twofold, but at worst by over 10⁵ (in Ge). By the later, fuller set of those repeats, about one in nine distances between the minima, and one in seven Huang–Rhys factors, moved by 10% or more. Searching 26 crossings in all coordinates changed their barriers by about 20% of their mean, and lowered 5 by over 0.1 eV. In a small cell, VASP's HSE06 repeated 172 sums of the two relaxation energies to 0.3% of their mean in the wider gaps, and to 0.5% in the narrower. In one more it ended in another electronic state, and was 55% higher. A barrier that rests on an extended curve is rough. Searching 47 defects again, with three times the random moves, found a state that was over 0.1 eV lower at 5 of their 154 stable charges (3%), all in oxides.", "definitions": "Q is the mass-weighted distance along the straight line from the higher charge's minimum (x = 0) to the lower's (x = 1). A charge's relaxation energy is its energy at the other's structure above its own minimum. Its phonon energy is from the cell's curvature along Q about that minimum, and its Huang–Rhys factor counts the phonons in its relaxation. A barrier on the curves is the least classical energy at which the two states meet, with the carrier at its band's edge. Tunnelling or a crossing off the line can make a real activation energy far lower, and a repulsive centre's field adds to it. Marcus's is (released − λ)²/4λ, for the mean relaxation energy λ, where the two are within twofold. A capture is inverted if it releases more than the final charge's relaxation energy. Light's energies are vertical ones, between the level and that band's edge. They're given where they lie in the gap and both charges keep the carrier on the defect, and don't show that it glows. A width is at half height, for a Gaussian. It takes one vibration along the line for all those in the cell, and so is narrower than they would give wherever soft and stiff ones both take part. A cross-section is for direct capture by many phonons alone, into one final structure, and is the coefficient over √(3kT/m), with the density-of-states mass. It leaves out capture through excited or hydrogen-like states, other vibrations, Auger capture and light, so a real one can be far larger. The carrier is taken to be in its band, though many oxides trap holes by themselves. A host's atom between the sites, with an empty site beside it, has sometimes just swung aside by about 1 Å, with its bonds whole. A small v is a vacancy.", "band_gap_eV": {"HSE06": 6.6, "DD-r²SCAN": 8.05, "HISS": 7.43, "r²SCAN": 5.63}, "level_above_valence_band_eV": {"HSE06": 4.3, "DD-r²SCAN": 4.95, "HISS": 4.51, "r²SCAN": 3.92}, "distance_between_the_minima_u½Å": {"HSE06": 1.69, "DD-r²SCAN": 1.7, "HISS": 1.69, "r²SCAN": 1.68}, "longest_move_of_an_atom_Å": {"HSE06": 0.22, "DD-r²SCAN": 0.22, "HISS": 0.22, "r²SCAN": 0.22}, "part_of_each_relaxation_energy_from_ions_beyond_the_cell_eV": 0.24, "states": [{"charge": 0, "net_spin_μB": 0, "structure_in_HSE06": "One Ti lies on a 4-fold site of Si, with 1 O at 1.78 Å and 3 N at 1.86 to 1.88 Å.", "relaxation_energy_eV": {"HSE06": 0.98, "DD-r²SCAN": 1.05, "HISS": 1.06, "r²SCAN": 0.91}, "phonon_energy_meV": {"HSE06": 47, "DD-r²SCAN": 50, "HISS": 50, "r²SCAN": 46}, "Huang_Rhys_factor": {"HSE06": 17.0, "DD-r²SCAN": 18.0, "HISS": 18.0, "r²SCAN": 17.0}}, {"charge": -1, "net_spin_μB": 1, "structure_in_HSE06": "One Ti lies on a 4-fold site of Si, with 1 O at 1.84 Å and 3 N at 1.96 to 1.97 Å.", "relaxation_energy_eV": {"HSE06": 0.96, "DD-r²SCAN": 1.03, "HISS": 1.05, "r²SCAN": 0.89}, "phonon_energy_meV": {"HSE06": 45, "DD-r²SCAN": 47, "HISS": 48, "r²SCAN": 44}, "Huang_Rhys_factor": {"HSE06": 18.0, "DD-r²SCAN": 19.0, "HISS": 19.0, "r²SCAN": 17.0}}], "electron_capture": {"reaction": "Ti_Si(0) + e⁻ → Ti_Si(-1)", "centre": "neutral", "energy_released_eV": {"HSE06": 2.29, "DD-r²SCAN": 3.1, "HISS": 2.92, "r²SCAN": 1.71}, "Marcus's_barrier_eV": {"HSE06": 0.46, "DD-r²SCAN": 1.01, "HISS": 0.83, "r²SCAN": 0.18}, "emitted_light_eV": {"HSE06": 1.34, "DD-r²SCAN": 2.06, "HISS": 1.88, "r²SCAN": 0.82}, "its_width_at_0_K_eV": {"HSE06": 0.59, "DD-r²SCAN": 0.62, "HISS": 0.62, "r²SCAN": 0.57}, "absorbed_light_that_frees_the_carrier_eV": {"HSE06": 3.27, "DD-r²SCAN": 4.15, "HISS": 3.98, "r²SCAN": 2.62}, "direct_multiphonon_cross_section_at_300_K_cm²": {"HSE06": 6.5e-21, "DD-r²SCAN": 1.7e-24, "HISS": 2.3e-23, "r²SCAN": 6.5e-19}, "its_range_among_the_hybrids_in_decades": 3.6, "in_HSE06": {"coupling_eV_per_u½Å": 0.0023, "coupling_taken_at": "Ti_Si(-1)", "Sommerfeld_factor_at_300_K": 1.0, "coefficient_at_300_K_cm³_per_s": 1.1e-13, "cross_section_cm²": {"150 K": 4.4e-21, "450 K": 1.3e-20}, "its_activation_energy_near_300_K_eV": 0.03}}, "hole_capture": {"reaction": "Ti_Si(-1) + h⁺ → Ti_Si(0)", "centre": "attractive", "energy_released_eV": {"HSE06": 4.3, "DD-r²SCAN": 4.95, "HISS": 4.51, "r²SCAN": 3.92}, "barrier_on_the_curves_eV": {"HSE06": "over 2.5", "DD-r²SCAN": "over 2.5", "HISS": "over 2.5", "r²SCAN": "over 2.5"}, "Marcus's_barrier_eV": {"HSE06": "over 2.5", "DD-r²SCAN": "over 2.5", "HISS": "over 2.5", "r²SCAN": "over 2.5"}, "emitted_light_eV": {"HSE06": 3.33, "DD-r²SCAN": 3.9, "HISS": 3.45, "r²SCAN": 3.0}, "its_width_at_0_K_eV": {"HSE06": 0.6, "DD-r²SCAN": 0.62, "HISS": 0.62, "r²SCAN": 0.58}, "absorbed_light_that_frees_the_carrier_eV": {"HSE06": 5.26, "DD-r²SCAN": 5.98, "HISS": 5.55, "r²SCAN": 4.81}, "doubts_on_the_cross_section": "In HSE06 the capture releases over three times its relaxation energy, where one vibration gives far too little, and other routes usually take over. An attractive centre often captures much faster through its hydrogen-like states.", "direct_multiphonon_cross_section_at_300_K_cm²": {"HSE06": "under 1e-24", "DD-r²SCAN": "under 1e-24", "HISS": "under 1e-24", "r²SCAN": "under 1e-24"}, "in_HSE06": {"coupling_eV_per_u½Å": 0.0001, "coupling_taken_at": "Ti_Si(0)", "Sommerfeld_factor_at_300_K": 41.0}}, "agreement_between_methods": {"the_level_lies": {"in the gap's upper half": "HSE06, DD-r²SCAN, HISS and r²SCAN"}, "the_lower_barrier_on_the_curves_is": {"the electron's": "HSE06, DD-r²SCAN, HISS and r²SCAN"}, "the_electron's_capture_is": {"inverted": "HSE06, DD-r²SCAN, HISS and r²SCAN"}, "the_hole's_capture_is": {"inverted": "HSE06, DD-r²SCAN, HISS and r²SCAN"}, "range_of_λ_among_the_hybrids_as_percent_of_its_mean": 9}, "atoms_in_HSE06": {"orbital_that_takes_the_carrier": "By Löwdin's projections at x = 0.5 and one k-point, which can make like atoms differ, it has 84% on Ti1 (mostly d), and 0% on the half of the atoms that is furthest from the defect.", "bonds_and_near_distances_that_change_most_Å_from_0_to_-1": ["N1–Ti1 1.862 → 1.969", "N3–Ti1 1.878 → 1.971", "N2–Ti1 1.873 → 1.956", "O1–Ti1 1.783 → 1.838", "Si1–N1 1.711 → 1.668", "Si2–N3 1.711 → 1.672"], "columns": "atom | place at x = 0, in Å from the defect's middle | move to x = 1, in Å | moments at x = 0 and 1, in μB | Bader charges likewise", "nearest_atoms": ["Ti1 | 0.00 0.00 0.00 | 0.07 0.06 0.05 | 0.00 0.84 | 2.22 1.94", "O1 | 1.71 0.38 0.33 | 0.11 0.19 -0.02 | 0.00 0.01 | -1.46 -1.53", "N1 | -0.44 -0.24 -1.79 | 0.04 0.00 -0.05 | 0.00 0.03 | -2.12 -2.25", "N2 | -1.11 1.26 0.82 | -0.11 0.02 0.02 | 0.00 0.01 | -2.15 -2.25", "N3 | -0.42 -1.65 0.79 | -0.01 -0.04 0.01 | 0.00 0.02 | -2.13 -2.25", "Si1 | -0.04 -1.76 -2.47 | 0.00 0.01 0.01 | 0.00 0.01 | 3.24 3.24", "Si2 | -1.34 -2.86 0.00 | 0.01 0.01 0.00 | 0.00 0.01 | 3.24 3.23", "N4 | 4.19 1.17 0.76 | 0.12 -0.01 -0.01 | 0.00 0.00 | -2.39 -2.39"]}, "curves_in_HSE06": {"columns": "x | Q in u½Å | the cell's energy in eV above its own minimum, of Ti_Si(0) | of Ti_Si(-1). Brackets mark a point that the curve leaves out, as one charge's electrons are changing their state there or before it, and a dash one that wasn't obtained.", "points": ["-1.77 | -2.99 | 2.608 | (5.411)", "-1.31 | -2.22 | 1.408 | 3.873", "-0.87 | -1.47 | 0.608 | 2.529", "-0.43 | -0.73 | 0.146 | 1.473", "0.00 | 0.00 | 0.000 | 0.714", "0.25 | 0.42 | 0.048 | 0.400", "0.50 | 0.85 | 0.188 | 0.177", "0.75 | 1.27 | 0.418 | 0.044", "1.00 | 1.69 | 0.734 | 0.000", "1.45 | 2.45 | 1.497 | 0.137", "1.93 | 3.27 | 2.614 | 0.594", "2.44 | 4.13 | 4.053 | 1.393", "2.98 | 5.05 | 5.876 | 2.593"]}, "host_crystal": {"primitive_cell_Å": ["0.0000 0.0000 4.8559", "4.4423 2.7505 0.0000", "-4.4423 2.7505 0.0000"], "supercell_matrix": [[-2, 2, 1], [-2, -2, -1], [0, -2, 1]], "nearest_image_Å": 13.5, "means_over_directions_in_r²SCAN": {"optical_permittivity": 3.21, "static_permittivity": 5.98, "mean_longitudinal_optical_phonon_meV": 130}, "masses_of_one_band_and_valley_in_HSE06": {"electron": {"density_of_states": 0.46, "harmonic_mean": 0.46}, "hole": {"density_of_states": 2.3, "harmonic_mean": 2.3}}}, "run_times": ["HSE06 relaxation and search for lower electronic states in our DFT code, 3 runs (160 atoms): 17 to 28 s each on one H100.", "HSE06 in our DFT code: both charges' relaxations, the points of both curves, and the searches for lower electronic states (160 atoms): 178 s on one H100.", "HSE06 relaxation of the perfect supercell, and band edges in the primitive cell, in our DFT code (160 atoms): 15 s on one H200.", "HSE06 electron–phonon couplings with the band edges in our DFT code (160 atoms): 128 s on one H100.", "DD-r²SCAN in our DFT code: both charges' relaxations, the points of both curves, and the searches for lower electronic states (160 atoms): 286 s on one H100.", "DD-r²SCAN relaxation of the perfect supercell, and band edges in the primitive cell, in our DFT code (160 atoms): 26 s on one H200.", "HISS in our DFT code: both charges' relaxations, the points of both curves, and the searches for lower electronic states (160 atoms): 274 s on one H100.", "HISS relaxation of the perfect supercell, and band edges in the primitive cell, in our DFT code (160 atoms): 36 s on one H200.", "r²SCAN in our DFT code: both charges' relaxations, the points of both curves, and the searches for lower electronic states (160 atoms): 635 s on 32 vCPUs (AMD EPYC 9755).", "r²SCAN relaxation of the perfect supercell, and band edges in the primitive cell, in our DFT code (160 atoms): 18 s on 32 vCPUs (AMD EPYC)."]}